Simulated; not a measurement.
{"formula": "FeSeBr7", "space_group": "Pc", "property": "magnetic ground state among collinear orders", "method": {"name": "r²SCAN+U+rVV10 (U = 2.5 eV on Fe)", "program": "dft", "known_error": "On oxides and halides with a U in our tests, it told rightly whether a magnet has a net moment or is an antiferromagnet in 158 of 184, missed measured ordered moments by 0.3 μB on average, and gave an order to 10 of 11 that really have none. Its competing phases and elements may have used any of our builds. Put on one zero, their energies agreed within 0.13 meV per atom in nine of ten, but about one magnetic run in fifty ended in another state."}, "notes": ["The moments are spins alone, and a site's is that within a sphere whose radius is about 0.4 of its atom's shortest bond.", "A label such as Br2 counts that element's sites, in the structure's order.", "In our tests on five chlorides and bromides, the gap in r²SCAN with a U was up to 1.5 eV too narrow."], "caution": "Some of these results are doubtful; see the notes after them.", "structure": {"cell": {"a": 6.508, "b": 6.448, "c": 14.611, "beta": 100.38}, "sites": [["Fe", "2a", 0, 0.0054, 0], ["Se", "2a", 0.2778, 0.4242, 0.1637], ["Br", "2a", 0.1246, 0.3704, 0.765], ["Br", "2a", 0.3412, 0.1282, 1.0017], ["Br", "2a", 0.4726, 0.1954, 0.2712], ["Br", "2a", 0.5492, 0.3621, 0.6342], ["Br", "2a", 0.7789, 0.1488, 0.8703], ["Br", "2a", 0.9043, 0.1263, 0.1394], ["Br", "2a", 0.9779, 0.3573, 0.4922]], "relaxed_in": "r²SCAN+U+rVV10 (U = 2.5 eV on Fe)", "starting_structure": "a measured one from the Crystallography Open Database"}, "values": {"magnetic_order": "antiferromagnetic", "kind_of_order_is_decided_in_this_method": true, "net_moment_μB_per_formula_unit": 0.0, "site_moments_μB": {"Fe": [3.88, -3.88], "Br2": [0.14, -0.14], "Br5": [0.13, -0.13], "Br6": [0.13, -0.13], "Br7": [0.13, -0.13]}, "list_of_orders": [{"order": "the ground state's order (spins opposed in none of the Fe–Fe pairs at 6.45 Å, all at 6.51 Å and all at 7.31 Å)", "energy_meV_per_magnetic_atom": -1.7}, {"order": "spins opposed in none of the Fe–Fe pairs at 6.45 Å, all at 6.51 Å and half at 7.31 Å", "energy_meV_per_magnetic_atom": -1.5}, {"order": "spins opposed in none of the Fe–Fe pairs at 6.45 Å, all at 6.51 Å and none at 7.31 Å", "energy_meV_per_magnetic_atom": -1.5}, {"order": "spins opposed in none of the Fe–Fe pairs at 6.45 Å, none at 6.51 Å and all at 7.31 Å", "energy_meV_per_magnetic_atom": -1.3}, {"order": "spins opposed in all of the Fe–Fe pairs at 6.45 Å, all at 6.51 Å and all at 7.31 Å", "energy_meV_per_magnetic_atom": -1.1}, {"order": "parallel spins", "energy_meV_per_magnetic_atom": 0}]}, "ground_state": {"method": "r²SCAN+U+rVV10", "program": "dft", "energy_above_hull_meV_per_atom": 18}, "notes_on_the_results": {"notes": ["By their coarse meshes of k-points, the list's energies can be several meV off.", "Spins are parallel out to 6.45 Å, and opposed in all of the Fe–Fe pairs at 6.51 Å and in all at 7.31 Å. The spins form alternating (1 0 −2) layers, 5.3 Å apart. With its spins parallel, the net moment is 5.00 μB per formula unit, which counts the spin outside the spheres too.", "This is the lowest state found from 13 collinear starts. The list's distances and energies, per Fe, are from rougher runs with fewer k-points, on the structure relaxed from parallel spins. With the full k-points, and relaxed only where that promised a gain, this state lies 1.7 meV per Fe below parallel spins. Relaxing this order promised next to no gain, so its structure is the one to which the parallel start relaxed. The list leaves out further states, from −0.8 up."]}}